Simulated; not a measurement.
{"formula": "LiAgPb2Br6", "space_group": "R3", "property": "spin–orbit splittings at the band edges", "method": {"name": "r²SCAN with spin–orbit coupling", "program": "dft", "known_error": "In our tests on 11 semiconductors with no atom heavier than tellurium, r²SCAN's split-off energies were typically 5% under the measured ones (in Carrier and Wei, arXiv:cond-mat/0403409), while its gaps are usually too narrow, and its spin splittings have had only one test against measurement (Sakano et al., arXiv:1205.3005)."}, "notes": ["The bands, and so the gap, were made self-consistent with spin–orbit coupling, with no atom moved.", "Coordinates of k are in the reciprocal axes of the conventional cell.", "The remaining notes are on the crystal's structure and ground state.", "r²SCAN+rVV10 puts Cu's and Ag's filled d levels too high, so such a compound's gap is typically 1 to 2 eV too narrow, and can close.", "With spin–orbit coupling a gap in r²SCAN+rVV10 is usually too narrow, so it needn't be nearer the real one than the gap without."], "structure": {"cell": {"a": 7.341, "c": 19.307}, "sites": [["Li", "3a", 0, 0, 0], ["Ag", "3a", 0, 0, 0.4992], ["Pb", "3a", 0, 0, 0.1979], ["Pb", "3a", 0, 0, 0.6947], ["Br", "9b", -0.0015, 0.616, 0.2602], ["Br", "9b", 0.0176, 0.3892, 0.7578]], "relaxed_in": "r²SCAN+rVV10", "starting_structure": "a calculated one from the Alexandria database"}, "values": {"r²SCAN_gap_without_the_coupling_eV": 3.38, "r²SCAN_gap_with_the_coupling_eV": 2.48, "valence_top_at": "near k = (0, 0.33, 0.67)", "conduction_bottom_at": "near k = (0.21, −0.08, 0.04)", "valence_spin_splitting_meV": 19, "conduction_spin_splitting_meV": 250, "conduction_spin_splitting_coefficient_α_eV_Å": 0.94}, "ground_state": {"method": "r²SCAN+rVV10", "program": "dft", "energy_above_hull_meV_per_atom": 35, "magnetic_order": "none"}, "notes_on_the_results": {"notes": ["Without the coupling, neither edge is a threefold level that lies clear of the other bands, so no split-off energy is given.", "Spins at the valence edge: the band's two branches lie 19 meV apart. The edge lies 0.197 Å⁻¹ from the zone-boundary point k = (0, 0.5, 1), where time reversal makes them meet, and 13 meV higher than the band there. The mean of the two branches is higher at the edge too, and without the coupling the edge already lies 0.20 Å⁻¹ from that point. So it has been moved by something besides the splitting, and no linear coefficient describes it. Close to that point the band's branches part by 2αk, with α of 0.10 eV Å roughly along [0 1 0], 0.08 roughly along [2 1 0], and under 0.05 at right angles to both, which doesn't count as the edge's.", "Spins at the conduction edge: the band's two branches lie 254 meV apart. The edge lies 0.180 Å⁻¹ from Γ, where time reversal makes them meet, and 92 meV lower than the band there. Near Γ they part by 2αk, with a linear coefficient α of 0.94 eV Å across [0 0 1] and 0.22 along it. The spins mix Rashba's pattern with a radial one. Their component along any one axis makes up at most 56% of their squared length, with each direction of k weighted by its splitting squared. But the spin–orbit field that splits the branches keeps less to one axis than the spins do, since they follow it more fully along some axes than along others. The field's share, which is the largest α² over the sum of α² along α's three principal axes, is 49%, and counts as the overall share. Rashba's pattern makes up 42% of the spins' squared length, with the same weights."]}, "run_times": {"this_property": ["r²SCAN single point, 2 runs (10 atoms): 8 s (3×3×3 k-mesh) and 16 s (5×5×5 k-mesh) on 4 vCPUs (Intel Xeon).", "r²SCAN single point with band energies, 4 runs (10 atoms, 3×3×3 k-mesh): from 12 s (bands at 15 k-points) to 21 s (bands at 40 k-points) on 4 vCPUs (Intel Xeon), summing to 72 s.", "r²SCAN+SOC single point with band energies (10 atoms, 3×3×3 k-mesh, with a search for the band edges over many further k-points): 28 s on 16 vCPUs (Intel Xeon).", "Together these used 14 vCPU-minutes."]}}